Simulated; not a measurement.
{"subject": "A step of wet etching: the Ge–Si bond of Ge(SiH₃)(OH)₂–SiH₃, attacked in water by water, helped by H₃PO₄, with 3 further water molecules", "context": "The cluster is a free molecule that stands for one site of SiGe, with no lattice to hold it. The etchant is met in hot phosphoric acid. Clusters and etchants are crossed systematically, so this needn't be a workable etch, and one step's rate isn't a film's etch rate.", "cluster_smiles": "[OH][Ge:1]([OH])([SiH3])[SiH3:2]", "etchant_smiles": "[OH2:3].OP(O)(O)=O", "numbered_atoms": "1 is the centre, 2 leaves it, and 3 or an atom like it attacks. Protons on N, O, S and halogens are free to move, so the names are of the starting forms.", "total_charge": 0, "method": {"search": "A learned potential (OrbMol-v2), with a correction for the solvent that we fitted to DFT, searched at random for the complexes, intermediates and saddles, with protons passing directly or by way of the other molecules. It kept only paths on which the named etchant breaks the named bond, though a water may bind the centre too, and which leave the cluster's other bonds whole. So an attack by another of the molecules, on another bond or on a capping group may be faster. Most of that search ran on a quicker network that we taught to copy the potential, which then refined the lowest. All structures are closed shells, so no path by way of radicals, or of the solid's own electrons and holes, was searched.", "structures_and_vibrations": "B3LYP-D4 in PySCF, in a C-PCM continuum of water with SMD's radii (but at least 2 Å for metals), then converged the lowest candidates, followed each saddle downhill to both its ends by relaxations in short steps, and gave the vibrations, by differences of its forces. Its basis is def2-SVP on H to F, and def2-TZVP on heavier atoms without the main groups' f functions, with diffuse functions on N, chalcogens and halogens. Every structure, vibration and energy here is from DFT or beyond. ", "energies": "Final energies are single points by PySCF, in the def2-TZVPD basis with density fitting, in SMD's continuum of water at 25 °C, with SMD18's radii for Br and I and at least 2 Å for each metal. Elements past Kr have def2's scalar-relativistic core potentials, and there is no other relativity, no spin–orbit coupling and no counterpoise correction. The second continuum is C-PCM, with 1.2 times the van der Waals radii (1.32 Å for H, and at least 2.4 Å for metals) and no surface tensions. The values in a vacuum are on the same structures. There most ions with two or more negative charges don't bind their last electrons, which only the basis holds in. CCSD(T) is a composite estimate of its basis limit in a vacuum, with ωB97M-V's solvation energy added: Hartree–Fock in quadruple zeta, MP2's correlation extrapolated from triple and quadruple zeta (both by PySCF), and Psi4's DLPNO-CCSD(T) less its local MP2 in triple zeta, with its normal cut-offs, but for a tight one on pairs and looser ones on triples. The bases are jun-cc-pV(n+d)Z for H, B to F and Al to Cl, cc-pwCVnZ for the d block, and aug-cc-pwCVnZ less its highest diffuse shell for the heavier p block, with core potentials from Cu on. The d block's outer cores and the heavier p block's d shells are correlated, and other cores are frozen. On 14 small reactions of ours, the local approximation was 0.014 eV (0.6% of their mean size) from canonical CCSD(T) on average, and at most 0.04 eV (3%), and bound every complex a little too weakly.", "charges_and_bond_orders": "Charges, Wiberg's bond orders (both in intrinsic atomic orbitals) and frontier levels are ωB97M-V's in SMD. Atoms are numbered by their lines in that point's own structure, and angles are in degrees.", "free_energies": "A free energy adds to each method's energy the zero-point and thermal terms of a rigid rotor and harmonic oscillator, with Grimme's free-rotor entropy for soft modes, at 1 mol/L. Each state is the lowest arrangement that was found for it, with no symmetry number or entropy of conformers, so values are for one bond. Changes of conformer and of hydrogen bonds, the moves of protons away from an intermediate's centre or within the reactants' and products' complexes, and a metal's uptake of water are all taken to be fast.", "barriers_and_rates": "The barrier is the largest rise in free energy along the path, from the separate reactants, their complex, or any intermediate that is reached before that rise's top. B3LYP-D4, with estimated thermal terms, judges which minima off the path are so reached. But where such a minimum seemed deep enough to raise the barrier, and its way in lay within about 30 kJ/mol of that top, ωB97M-V at 25 °C settles it for all methods. Every method's barrier is along the path that is lowest by ωB97M-V, which needn't be its own lowest. Rates are Eyring's, with no tunnelling or recrossing. The continuum is that of pure water at 25 °C at every temperature, which is a rough stand-in for a hot or concentrated bath, and its own entropy is counted in the energy. Bringing molecules together costs a gas's entropy here, so a barrier from the separate reactants probably grows too fast with temperature, by roughly 15 kJ/mol in 100 K, and these rates give no reliable activation energy."}, "known_errors": "These calculations missed their check against measurements, in every method. On 31 measured rates of molecules in water, ωB97M-V's barriers are 13 kJ/mol (17%) off on average, which is over a hundredfold in rate. It orders 49 of 53 clearly different pairs of molecules' rates rightly, but its differences are about as far off as the measured ones are large. Against 19 etch rates of Si, Ge and their compounds, each taken as one site's barrier, it's 27 kJ/mol (30%) off, and orders only 16 of 21 clear pairs rightly, so it doesn't predict selectivities. Its 22 activation energies are 30 kJ/mol (51%) too low on average. No molecule tested an oxidation, fluoride's attack on Si, or any bond of Si or Ge but Si–O, and nothing tested HfO₂, ZrO₂, a low-k film or any III–V compound but AlN. For bonds of Ge, ωB97M-V rightly makes SiGe slower than Si in TMAH, but with a barrier 40 kJ/mol (46%) too high. That of Ge in H₂O₂ is 57 (83%) too high, which wrongly makes it slower than Si there, though it really etches far faster. Water's own path also runs in such a bath, so a barrier above water's doesn't mean that this etchant slows the step. In our own tests, three new searches in place of the one, with an earlier and less thorough way of following them up, moved 102 barriers by 4 kJ/mol (6%) on average, 13 of them by over 10, and by at most 26. Converging and vibrating the structures again in a triple-zeta basis on every atom moved 21 smaller cases' barriers by 1.2 kJ/mol (1.4%) on average, and by at most 4. The forces leave out the grid's response. Adding it, on a finer grid, moved 34 structures' free energies by 0.3 kJ/mol on average (0.4% of a typical barrier), and by at most 3.", "separate_reactants": {"about": "The zero of every level is the cluster alone at 1 mol/L, and the etchant together with its waters at 1 mol/L, each in the continuum.", "cluster": {"centre": "Ge2", "centre's_charge": 0.85, "centre's_neighbours": [{"atoms": "Ge2–Si5", "group": "SiH₃, which leaves", "length_ang": 2.409, "bond_order": 0.93, "charge": 0.41}, {"atoms": "Ge2–O1", "group": "OH", "length_ang": 1.83, "bond_order": 0.74, "charge": -0.89, "hydrogen_bonds_accepted": 0, "angle_from_the_leaving_atom": 109}, {"atoms": "Ge2–O3", "group": "OH", "length_ang": 1.83, "bond_order": 0.74, "charge": -0.89, "hydrogen_bonds_accepted": 0, "angle_from_the_leaving_atom": 110}, {"atoms": "Ge2–Si4", "group": "SiH₃", "length_ang": 2.398, "bond_order": 0.96, "charge": 0.44, "angle_from_the_leaving_atom": 123}], "highest_filled_eV": -9.511, "lowest_empty_eV": 0.824}, "etchant_with_its_waters": {"molecules": "H₃PO₄ + 4 H₂O", "highest_filled_eV": -11.133}}, "mechanism": "direct: no adduct of the new group was found to lie on the path", "lowest_path_found": [{"point": "the reactants' complex", "molecules": "GeSi₂H₈O₂ + H₃PO₄ + 4 H₂O", "free_energy_at_25_C_kJ_per_mol": {"ωB97M-V": 9.1, "PBE0-D3(BJ)": 1.3, "r²SCAN-D4": 0.0, "LC-ωPBE-D3(BJ)": 7.8, "ωB97M-V in C-PCM": 2.7}, "energy_without_thermal_terms_by_ωB97M-V_kJ_per_mol": -53.6, "centre": "Ge2", "centre's_charge": 0.81, "centre's_neighbours": [{"atoms": "Ge2–Si5", "group": "SiH₃, which leaves", "length_ang": 2.408, "bond_order": 0.94, "charge": 0.44}, {"atoms": "Ge2–O1", "group": "OH", "length_ang": 1.843, "bond_order": 0.72, "charge": -0.83, "hydrogen_bonds_accepted": 1, "angle_from_the_leaving_atom": 108}, {"atoms": "Ge2–O3", "group": "OH", "length_ang": 1.839, "bond_order": 0.73, "charge": -0.82, "hydrogen_bonds_accepted": 1, "angle_from_the_leaving_atom": 109}, {"atoms": "Ge2–Si4", "group": "SiH₃", "length_ang": 2.399, "bond_order": 0.96, "charge": 0.45, "angle_from_the_leaving_atom": 125}], "imaginary_modes_counted_as_real_per_cm": ["12i"]}, {"point": "saddle 1", "what": "Between the two ends of its descents, Ge2–O13 forms, Ge2–Si5 breaks and H27 moves from O13 to O10.", "unstable_mode_per_cm": "52i", "that_mode_mostly_changes": ["Ge2–Si5"], "free_energy_at_25_C_kJ_per_mol": {"ωB97M-V": 174.6, "PBE0-D3(BJ)": 165.0, "r²SCAN-D4": 163.7, "LC-ωPBE-D3(BJ)": 184.5, "ωB97M-V in C-PCM": 193.2}, "energy_without_thermal_terms_by_ωB97M-V_kJ_per_mol": 105.6, "centre": "Ge2", "centre's_charge": 1.28, "centre's_neighbours": [{"atoms": "Ge2–Si5", "group": "SiH₃, which leaves", "length_ang": 3.574, "bond_order": 0.1, "charge": -0.27}, {"atoms": "Ge2–O1", "group": "OH", "length_ang": 1.819, "bond_order": 0.7, "charge": -0.79, "hydrogen_bonds_accepted": 2, "angle_from_the_leaving_atom": 67}, {"atoms": "Ge2–O3", "group": "OH", "length_ang": 1.823, "bond_order": 0.71, "charge": -0.81, "hydrogen_bonds_accepted": 1, "angle_from_the_leaving_atom": 87}, {"atoms": "Ge2–Si4", "group": "SiH₃", "length_ang": 2.391, "bond_order": 0.91, "charge": 0.46, "angle_from_the_leaving_atom": 73}, {"atoms": "Ge2–O13", "group": "OH", "length_ang": 1.826, "bond_order": 0.7, "charge": -0.79, "hydrogen_bonds_accepted": 2, "angle_from_the_leaving_atom": 164}]}, {"point": "intermediate 1", "what": "an intermediate with the bond broken and a new group on the centre", "molecules": "GeSiH₆O₃ + H₃PO₄ + SiH₃⁻ + H₃O⁺ + 2 H₂O", "free_energy_at_25_C_kJ_per_mol": {"ωB97M-V": 165.1, "PBE0-D3(BJ)": 152.4, "r²SCAN-D4": 149.3, "LC-ωPBE-D3(BJ)": 172.7, "ωB97M-V in C-PCM": 179.2}, "energy_without_thermal_terms_by_ωB97M-V_kJ_per_mol": 103.7, "centre": "Ge2", "centre's_charge": 1.33, "centre's_neighbours": [{"atoms": "Ge2–Si5", "group": "SiH₃, which leaves", "length_ang": 4.205, "bond_order": 0, "charge": -0.25}, {"atoms": "Ge2–O1", "group": "OH", "length_ang": 1.798, "bond_order": 0.74, "charge": -0.82, "hydrogen_bonds_accepted": 1, "angle_from_the_leaving_atom": 49}, {"atoms": "Ge2–O3", "group": "OH", "length_ang": 1.826, "bond_order": 0.69, "charge": -0.81, "hydrogen_bonds_accepted": 1, "angle_from_the_leaving_atom": 76}, {"atoms": "Ge2–Si4", "group": "SiH₃", "length_ang": 2.398, "bond_order": 0.91, "charge": 0.46, "angle_from_the_leaving_atom": 95}, {"atoms": "Ge2–O13", "group": "OH", "length_ang": 1.802, "bond_order": 0.76, "charge": -0.82, "hydrogen_bonds_accepted": 1, "angle_from_the_leaving_atom": 143}]}, {"point": "saddle 2", "what": "Between the two ends of its descents, H27 moves from O10 to Si5.", "unstable_mode_per_cm": "107i", "that_mode_mostly_changes": ["Si5–H27"], "free_energy_at_25_C_kJ_per_mol": {"ωB97M-V": 173.4, "PBE0-D3(BJ)": 167.4, "r²SCAN-D4": 165.9, "LC-ωPBE-D3(BJ)": 182.4, "ωB97M-V in C-PCM": 186.3}, "energy_without_thermal_terms_by_ωB97M-V_kJ_per_mol": 123.7, "centre": "Ge2", "centre's_charge": 1.34, "centre's_neighbours": [{"atoms": "Ge2–Si5", "group": "SiH₃, which leaves", "length_ang": 6.388, "bond_order": 0, "charge": -0.26}, {"atoms": "Ge2–O1", "group": "OH", "length_ang": 1.797, "bond_order": 0.77, "charge": -0.87, "hydrogen_bonds_accepted": 0, "angle_from_the_leaving_atom": 118}, {"atoms": "Ge2–O3", "group": "OH", "length_ang": 1.819, "bond_order": 0.71, "charge": -0.81, "hydrogen_bonds_accepted": 1, "angle_from_the_leaving_atom": 114}, {"atoms": "Ge2–Si4", "group": "SiH₃", "length_ang": 2.398, "bond_order": 0.91, "charge": 0.44, "angle_from_the_leaving_atom": 89}, {"atoms": "Ge2–O14", "group": "OH", "length_ang": 1.804, "bond_order": 0.73, "charge": -0.83, "hydrogen_bonds_accepted": 1, "angle_from_the_leaving_atom": 29}], "other_changing_bonds": [{"atoms": "Si5–H27", "length_ang": 3.262, "bond_order": 0}], "other_imaginary_modes_counted_as_real_per_cm": ["29i"]}, {"point": "the products' complex", "molecules": "GeSiH₆O₃ + H₃PO₄ + SiH₄ + 3 H₂O", "free_energy_at_25_C_kJ_per_mol": {"ωB97M-V": -5.0, "PBE0-D3(BJ)": 6.4, "r²SCAN-D4": -3.1, "LC-ωPBE-D3(BJ)": 0.2, "ωB97M-V in C-PCM": 2.3}, "energy_without_thermal_terms_by_ωB97M-V_kJ_per_mol": -65.4, "centre": "Ge2", "centre's_charge": 1.31, "centre's_neighbours": [{"atoms": "Ge2–Si5", "group": "SiH₄, which leaves", "length_ang": 4.477, "bond_order": 0, "charge": 0.57}, {"atoms": "Ge2–O1", "group": "OH", "length_ang": 1.798, "bond_order": 0.75, "charge": -0.83, "hydrogen_bonds_accepted": 1}, {"atoms": "Ge2–O3", "group": "OH", "length_ang": 1.785, "bond_order": 0.82, "charge": -0.88, "hydrogen_bonds_accepted": 0}, {"atoms": "Ge2–Si4", "group": "SiH₃", "length_ang": 2.398, "bond_order": 0.92, "charge": 0.45}, {"atoms": "Ge2–O13", "group": "OH", "length_ang": 1.839, "bond_order": 0.66, "charge": -0.8, "hydrogen_bonds_accepted": 2}]}], "barrier": {"at_25_C_kJ_per_mol": {"ωB97M-V": 174.6, "PBE0-D3(BJ)": 167.4, "r²SCAN-D4": 165.9, "LC-ωPBE-D3(BJ)": 184.5, "ωB97M-V in C-PCM": 193.2}, "range_over_the_methods_kJ_per_mol": 27.3, "that_range_as_percent_of_ωB97M-V's_barrier": 16, "by_ωB97M-V_it_runs": "from the separate reactants to saddle 1", "its_parts_by_ωB97M-V_kJ_per_mol": {"energy_in_a_vacuum": 178.1, "the_continuum": -72.5, "zero_point_energy": 7.6, "thermal_enthalpy": -5.6, "minus_T_times_entropy": 67.0}, "the_same_rise_by_the_structures'_B3LYP-D4_kJ_per_mol": 168.8}, "rates": [{"celsius": 25, "barrier_by_ωB97M-V_kJ_per_mol": 174.6, "log10_of_the_rate_per_second_with_1_mol_per_L_of_etchant": {"ωB97M-V": -17.8, "PBE0-D3(BJ)": -16.5, "r²SCAN-D4": -16.3, "LC-ωPBE-D3(BJ)": -19.5, "ωB97M-V in C-PCM": -21.1}, "log10_of_the_dilute_rate_constant_from_the_separate_reactants_by_ωB97M-V_L_per_mol_s": -17.8}, {"celsius": 80, "barrier_by_ωB97M-V_kJ_per_mol": 187.1, "log10_of_the_rate_per_second_with_1_mol_per_L_of_etchant": {"ωB97M-V": -14.8, "PBE0-D3(BJ)": -13.5, "r²SCAN-D4": -13.3, "LC-ωPBE-D3(BJ)": -16.3, "ωB97M-V in C-PCM": -17.6}}, {"celsius": 160, "barrier_by_ωB97M-V_kJ_per_mol": 205.5, "log10_of_the_rate_per_second_with_1_mol_per_L_of_etchant": {"ωB97M-V": -11.8, "PBE0-D3(BJ)": -10.7, "r²SCAN-D4": -10.5, "LC-ωPBE-D3(BJ)": -13.0, "ωB97M-V in C-PCM": -14.1}}], "another_path": {"mechanism": "direct: no adduct of the new group was found to lie on the path", "points": ["the reactants' complex", "saddle 1", "intermediate 1", {"point": "saddle 3", "what": "Between the two ends of its descents, H24 moves from O6 to O3.", "unstable_mode_per_cm": "566i", "that_mode_mostly_changes": ["O6–H24", "O3–H24"], "free_energy_at_25_C_kJ_per_mol": {"ωB97M-V": 163.1, "PBE0-D3(BJ)": 154.1, "r²SCAN-D4": 151.0, "LC-ωPBE-D3(BJ)": 168.1, "ωB97M-V in C-PCM": 171.5}, "energy_without_thermal_terms_by_ωB97M-V_kJ_per_mol": 128.0, "note": "By ωB97M-V, with the thermal terms, it lies under a neighbouring minimum, and so is no barrier from that side.", "centre": "Ge2", "centre's_charge": 1.31, "centre's_neighbours": [{"atoms": "Ge2–Si5", "group": "SiH₃, which leaves", "length_ang": 3.973, "bond_order": 0, "charge": -0.24}, {"atoms": "Ge2–O1", "group": "OH", "length_ang": 1.788, "bond_order": 0.8, "charge": -0.86, "hydrogen_bonds_accepted": 0, "angle_from_the_leaving_atom": 153}, {"atoms": "Ge2–O3", "group": "OH₂", "length_ang": 1.857, "bond_order": 0.63, "charge": -0.75, "hydrogen_bonds_accepted": 0, "angle_from_the_leaving_atom": 89}, {"atoms": "Ge2–Si4", "group": "SiH₃", "length_ang": 2.396, "bond_order": 0.91, "charge": 0.44, "angle_from_the_leaving_atom": 76}, {"atoms": "Ge2–O13", "group": "OH", "length_ang": 1.799, "bond_order": 0.76, "charge": -0.83, "hydrogen_bonds_accepted": 1, "angle_from_the_leaving_atom": 54}], "other_changing_bonds": [{"atoms": "O3–H24", "length_ang": 1.194, "bond_order": 0.43}, {"atoms": "O6–H24", "length_ang": 1.221, "bond_order": 0.4}], "other_imaginary_modes_counted_as_real_per_cm": ["84i"]}, {"point": "intermediate 2", "what": "an intermediate with the bond broken and a new group on the centre", "molecules": "GeSiH₇O₃⁺ + H₃PO₄ + SiH₃⁻ + 3 H₂O", "free_energy_at_25_C_kJ_per_mol": {"ωB97M-V": 172.2, "PBE0-D3(BJ)": 164.3, "r²SCAN-D4": 159.9, "LC-ωPBE-D3(BJ)": 182.6, "ωB97M-V in C-PCM": 195.5}, "energy_without_thermal_terms_by_ωB97M-V_kJ_per_mol": 110.4, "centre": "Ge2", "centre's_charge": 1.31, "centre's_neighbours": [{"atoms": "Ge2–Si5", "group": "SiH₃, which leaves", "length_ang": 3.941, "bond_order": 0.03, "charge": -0.23}, {"atoms": "Ge2–O1", "group": "OH", "length_ang": 1.789, "bond_order": 0.77, "charge": -0.81, "hydrogen_bonds_accepted": 2, "angle_from_the_leaving_atom": 53}, {"atoms": "Ge2–O3", "group": "OH₂", "length_ang": 1.886, "bond_order": 0.58, "charge": -0.7, "hydrogen_bonds_accepted": 0, "angle_from_the_leaving_atom": 99}, {"atoms": "Ge2–Si4", "group": "SiH₃", "length_ang": 2.394, "bond_order": 0.91, "charge": 0.48, "angle_from_the_leaving_atom": 72}, {"atoms": "Ge2–O13", "group": "OH", "length_ang": 1.796, "bond_order": 0.78, "charge": -0.8, "hydrogen_bonds_accepted": 1, "angle_from_the_leaving_atom": 149}]}, {"point": "saddle 4", "what": "Between the two ends of its descents, H15 moves from O1 to O13 and H30 moves from O13 to Si5.", "unstable_mode_per_cm": "737i", "that_mode_mostly_changes": ["Si5–H30", "O13–H30", "O13–H15", "O1–H15"], "free_energy_at_25_C_kJ_per_mol": {"ωB97M-V": 176.1, "PBE0-D3(BJ)": 166.9, "r²SCAN-D4": 161.8, "LC-ωPBE-D3(BJ)": 181.6, "ωB97M-V in C-PCM": 191.5}, "energy_without_thermal_terms_by_ωB97M-V_kJ_per_mol": 133.4, "centre": "Ge2", "centre's_charge": 1.32, "centre's_neighbours": [{"atoms": "Ge2–Si5", "group": "SiH₃, which leaves", "length_ang": 5.634, "bond_order": 0, "charge": -0.1}, {"atoms": "Ge2–O1", "group": "OH₂", "length_ang": 1.858, "bond_order": 0.62, "charge": -0.71, "hydrogen_bonds_accepted": 0, "angle_from_the_leaving_atom": 37}, {"atoms": "Ge2–O3", "group": "OH", "length_ang": 1.818, "bond_order": 0.7, "charge": -0.82, "hydrogen_bonds_accepted": 1, "angle_from_the_leaving_atom": 66}, {"atoms": "Ge2–Si4", "group": "SiH₃", "length_ang": 2.4, "bond_order": 0.92, "charge": 0.48, "angle_from_the_leaving_atom": 111}, {"atoms": "Ge2–O14", "group": "OH", "length_ang": 1.773, "bond_order": 0.85, "charge": -0.87, "hydrogen_bonds_accepted": 0, "angle_from_the_leaving_atom": 128}], "other_changing_bonds": [{"atoms": "O1–H15", "length_ang": 1.109, "bond_order": 0.52}, {"atoms": "Si5–H30", "length_ang": 1.964, "bond_order": 0.42}, {"atoms": "O13–H15", "length_ang": 1.331, "bond_order": 0.32}, {"atoms": "O13–H30", "length_ang": 1.133, "bond_order": 0.5}]}, "the products' complex"], "barrier_at_25_C_kJ_per_mol": {"ωB97M-V": 176.1, "PBE0-D3(BJ)": 166.9, "r²SCAN-D4": 163.7, "LC-ωPBE-D3(BJ)": 184.5, "ωB97M-V in C-PCM": 195.5}}, "other_minima": [{"point": "intermediate 3", "what": "an adduct", "molecules": "GeSi₂H₁₁PO₆ + 4 H₂O", "free_energy_at_25_C_kJ_per_mol": {"ωB97M-V": 22.0, "PBE0-D3(BJ)": 26.0, "r²SCAN-D4": 22.9, "LC-ωPBE-D3(BJ)": 25.9, "ωB97M-V in C-PCM": 26.7}, "energy_without_thermal_terms_by_ωB97M-V_kJ_per_mol": -53.6, "centre": "Ge2", "centre's_charge": 0.79, "centre's_neighbours": [{"atoms": "Ge2–Si5", "group": "SiH₃, which leaves", "length_ang": 2.392, "bond_order": 0.95, "charge": 0.49}, {"atoms": "Ge2–O1", "group": "OH₂", "length_ang": 2.355, "bond_order": 0.22, "charge": -0.74, "hydrogen_bonds_accepted": 0, "angle_from_the_leaving_atom": 82}, {"atoms": "Ge2–O3", "group": "OH₂", "length_ang": 2.037, "bond_order": 0.45, "charge": -0.7, "hydrogen_bonds_accepted": 0, "angle_from_the_leaving_atom": 97}, {"atoms": "Ge2–Si4", "group": "SiH₃", "length_ang": 2.4, "bond_order": 0.94, "charge": 0.47, "angle_from_the_leaving_atom": 133}, {"atoms": "Ge2–O9", "group": "O(P)", "length_ang": 1.825, "bond_order": 0.69, "charge": -0.94, "hydrogen_bonds_accepted": 0, "angle_from_the_leaving_atom": 108}]}], "net_reaction": {"about": "That bond's reaction with the neutral reagent, between separate molecules in the continuum with no explicit water, each at 1 mol/L but for water, which is pure. Against eight measured equilibria, ωB97M-V's net reactions are 28 kJ/mol (109%) too favourable for the four in which HF replaces a borate's OH, and 6 (47%) off on average for the rest.", "smiles": "O + [OH][Ge]([OH])([SiH3])[SiH3] >> [OH][Ge]([OH])([OH])[SiH3] + [SiH4]", "free_energy_at_25_C_kJ_per_mol": {"ωB97M-V": -41.9, "PBE0-D3(BJ)": -27.2, "r²SCAN-D4": -40.2, "LC-ωPBE-D3(BJ)": -33.3, "CCSD(T)": -37.3, "ωB97M-V in C-PCM": -43.0}, "energy_without_thermal_terms_by_ωB97M-V_kJ_per_mol": -25.1}, "other_saddles_or_held_points": {"about": "These are the structures' own B3LYP-D4 energies, with no thermal terms, above the reactants' complex. None is on the paths above.", "list": [{"between": ["an adduct", "a side reaction's product"], "is_a_saddle": true, "energy_kJ_per_mol": 39.8, "changing_bonds_ang": ["Ge–O 2.57", "O–H 1.22", "O–H 1.19"]}, {"between": ["intermediate 3", "an adduct"], "is_a_saddle": true, "energy_kJ_per_mol": 50.7, "changing_bonds_ang": ["O–H 1.20", "O–H 1.22"]}, {"between": ["the reactants' complex", "an adduct"], "is_a_saddle": true, "energy_kJ_per_mol": 58.5, "changing_bonds_ang": ["Ge–O 2.75", "O–H 1.54", "O–H 1.21", "O–H 1.03", "O–H 1.20"]}, {"between": ["the reactants' complex", "an adduct"], "is_a_saddle": true, "energy_kJ_per_mol": 61.9, "changing_bonds_ang": ["O–H 1.62", "Ge–O 2.80", "O–H 1.23", "O–H 1.20"]}, {"between": ["the reactants' complex", "intermediate 3"], "is_a_saddle": true, "energy_kJ_per_mol": 83.9, "changing_bonds_ang": ["Ge–O 2.26", "O–H 1.54", "O–H 1.24", "O–H 1.61", "O–H 1.03", "O–H 1.19"]}, {"between": ["the reactants' complex", "an adduct"], "is_a_saddle": true, "energy_kJ_per_mol": 86.5, "changing_bonds_ang": ["Ge–O 2.13", "O–H 1.18", "O–H 1.48", "O–H 1.05", "O–H 1.24"]}, {"between": ["an adduct", "a side reaction's product"], "is_a_saddle": true, "energy_kJ_per_mol": 126.1, "changing_bonds_ang": ["Ge–O 1.96", "O–H 1.19"]}, {"between": ["intermediate 1", "a side reaction's product"], "is_a_saddle": true, "energy_kJ_per_mol": 172.3, "changing_bonds_ang": ["Ge–Si 3.51", "O–H 1.56", "O–H 1.02"]}, {"between": ["the reactants' complex", "intermediate 2"], "is_a_saddle": true, "energy_kJ_per_mol": 179.4, "changing_bonds_ang": ["Ge–Si 3.52", "O–H 1.02", "O–H 1.55"]}]}, "starts_in_the_search": 8782, "series": ["Ge–SiH₃, with OH or SiH₃ on the centre, in which what changes is the number of SiH₃ groups on the centre", "Ge(SiH₃)–SiH₃, with H or OH on the centre, in which what changes is the number of OH groups on the centre", "Ge(SiH₃)–SiH₃, with OH or F on the centre, in which what changes is the number of F groups on the centre", "M(OH)₂ with two M′H₃ groups, one of which leaves, in which what changes is the elements M and M′", "Ge(SiH₃)(OH)₂–SiH₃ with each etchant"], "structures_ang": {"the separate cluster": ["O -0.869 -1.745 0.795", "Ge -0.064 -0.153 0.389", "O 0.074 0.758 1.970", "Si 2.197 -0.765 -0.128", "Si -1.464 1.079 -1.136", "H -1.830 -1.659 0.901", "H -0.764 1.171 2.234", "H 2.761 -1.532 1.010", "H 2.994 0.466 -0.354", "H 2.204 -1.599 -1.355", "H -0.835 2.392 -1.423", "H -1.609 0.303 -2.392", "H -2.795 1.282 -0.510"], "the reactants' complex": ["O 0.519 0.004 1.716", "Ge -1.241 -0.225 2.214", "O -2.167 -0.141 0.628", "Si -1.384 -2.525 2.879", "Si -1.864 1.658 3.580", "O 0.583 2.170 0.030", "O 0.688 0.289 -1.925", "P 0.402 -1.132 -1.542", "O 1.180 -1.554 -0.239", "O -1.121 -1.422 -1.325", "O 0.794 -2.185 -2.621", "O 3.034 -1.813 -3.799", "O 3.044 0.828 -3.206", "O -2.144 2.486 -0.031", "H 0.645 0.882 1.279", "H -2.265 0.803 0.327", "H -2.777 -2.815 3.295", "H -0.455 -2.757 4.011", "H -1.006 -3.369 1.720", "H -1.409 1.400 4.968", "H -3.338 1.814 3.549", "H -1.202 2.872 3.046", "H 1.260 2.857 -0.066", "H 0.700 1.552 -0.736", "H 1.708 -2.058 -3.080", "H 0.977 -0.962 0.569", "H -1.559 -0.907 -0.547", "H 3.770 -2.254 -3.347", "H 3.171 -0.840 -3.649", "H 2.865 1.405 -3.964", "H 2.176 0.727 -2.745", "H -1.158 2.524 -0.053", "H -2.427 2.686 -0.936"], "saddle 1": ["O -0.050 -1.090 0.116", "Ge 0.351 0.286 1.236", "O 1.815 1.115 0.534", "Si 0.388 -0.146 3.588", "Si 2.429 -2.582 1.713", "O 0.279 -0.551 -2.501", "O -4.575 -0.903 -1.835", "P -3.193 -0.546 -1.462", "O -2.335 -0.184 -2.736", "O -3.181 0.706 -0.503", "O -2.456 -1.718 -0.710", "O 1.543 1.647 -1.985", "O -0.938 1.449 0.668", "O -0.553 3.014 -1.606", "H 0.564 -1.812 0.451", "H 2.650 0.692 0.799", "H -0.385 -1.388 3.795", "H 1.803 -0.280 3.990", "H -0.252 1.002 4.278", "H 3.026 -3.711 0.884", "H 3.711 -1.792 1.941", "H 2.380 -3.299 3.054", "H 0.267 -0.869 -1.559", "H 0.650 -1.270 -3.038", "H -1.542 -1.503 -0.340", "H -1.339 -0.310 -2.680", "H -2.306 0.946 -0.072", "H 1.137 0.779 -2.324", "H 1.771 1.448 -1.011", "H -1.204 2.074 1.363", "H -0.769 2.550 -0.763", "H -0.425 3.946 -1.368", "H 0.738 2.297 -1.917"], "intermediate 1": ["O -0.585 -0.543 0.698", "Ge 0.020 0.692 1.855", "O 1.670 1.174 1.239", "Si -0.040 0.102 4.179", "Si 1.709 -2.948 0.597", "O 1.038 -1.064 -2.060", "O -3.876 -0.714 -2.965", "P -2.576 -0.360 -2.359", "O -2.662 -0.256 -0.794", "O -1.490 -1.445 -2.719", "O -2.049 1.027 -2.893", "O 1.615 1.339 -1.330", "O -1.013 2.061 1.303", "O -0.649 2.584 -1.314", "H 0.077 -1.272 0.500", "H 2.393 0.650 1.623", "H -1.445 -0.241 4.492", "H 0.860 -1.061 4.341", "H 0.427 1.274 4.950", "H 2.945 -3.575 -0.026", "H 2.327 -2.508 1.916", "H 1.027 -4.218 1.077", "H 1.633 -1.433 -2.735", "H 1.178 -1.629 -1.229", "H -1.529 1.611 -2.259", "H -1.809 -0.361 -0.250", "H -0.534 -1.259 -2.466", "H 1.409 0.393 -1.666", "H 1.746 1.257 -0.319", "H -1.030 2.814 1.916", "H -0.860 2.499 -0.345", "H -0.687 3.528 -1.534", "H 0.759 1.883 -1.425"], "saddle 2": ["O -1.661 -3.689 0.366", "Ge -0.591 -2.329 -0.117", "O 0.984 -2.558 0.765", "Si -0.149 -2.021 -2.454", "Si -2.911 3.616 0.155", "O -3.245 0.360 -0.492", "O 0.157 1.058 1.142", "P 0.753 1.617 -0.183", "O 0.713 3.184 -0.061", "O -0.202 1.157 -1.360", "O 2.142 1.199 -0.503", "O 4.516 -0.747 2.258", "O 3.026 -1.097 0.183", "O -1.335 -0.961 0.793", "H -1.487 -4.498 -0.142", "H 0.878 -2.675 1.724", "H -0.096 -3.375 -3.053", "H -1.267 -1.234 -3.016", "H 1.149 -1.329 -2.580", "H -1.537 4.266 0.420", "H -3.423 4.745 -0.732", "H -3.530 4.101 1.461", "H -3.182 1.356 -0.339", "H -3.353 0.250 -1.450", "H -0.425 0.205 1.051", "H -0.179 3.578 0.134", "H -1.161 1.204 -1.171", "H 4.007 -0.497 3.046", "H 4.998 -1.550 2.516", "H 3.600 -0.975 1.019", "H 2.219 -1.673 0.429", "H 2.675 -0.175 -0.097", "H -2.081 -0.516 0.289"], "the products' complex": ["O 1.113 -0.567 -0.395", "Ge 1.170 0.637 0.939", "O 2.111 2.049 0.386", "Si 1.991 -0.221 3.022", "Si -0.579 -3.306 2.136", "O 2.052 0.315 -2.732", "O -3.419 -2.264 -1.263", "P -2.338 -1.288 -1.016", "O -2.253 -0.211 -2.167", "O -2.559 -0.504 0.336", "O -0.942 -2.003 -0.929", "O 1.195 2.824 -2.106", "O -0.596 1.153 0.978", "O -1.367 2.150 -1.445", "H -0.552 -1.830 2.246", "H 1.817 2.390 -0.494", "H 0.937 -0.024 4.042", "H 2.294 -1.656 2.827", "H 3.214 0.543 3.359", "H -1.897 -3.745 1.619", "H 0.504 -3.764 1.236", "H -0.365 -3.888 3.486", "H 1.537 -0.055 -3.466", "H 1.479 -0.236 -1.268", "H -0.135 -1.415 -0.712", "H -1.910 0.706 -1.916", "H -1.807 0.097 0.624", "H 1.777 1.261 -2.672", "H 1.347 3.687 -2.520", "H -0.823 1.676 1.766", "H -1.140 1.943 -0.505", "H -2.076 2.812 -1.412", "H 0.220 2.732 -1.985"], "saddle 3": ["O -1.750 0.782 2.996", "Ge -1.538 -0.195 1.513", "O -0.982 1.041 0.244", "Si -3.361 -1.473 0.625", "Si 0.231 -3.045 -0.615", "O -0.858 0.245 -2.032", "O 2.635 0.223 -0.294", "P 2.446 1.086 1.031", "O 1.368 2.073 0.751", "O 3.823 1.694 1.435", "O 2.170 0.108 2.215", "O -3.345 0.208 -2.945", "O -0.069 -1.120 1.982", "O 4.830 3.509 -0.091", "H -2.554 1.325 2.975", "H -0.100 1.487 0.460", "H -2.975 -1.909 -0.732", "H -4.557 -0.600 0.601", "H -3.544 -2.618 1.543", "H -0.619 -4.251 -0.990", "H -0.001 -2.266 -1.917", "H 1.587 -3.617 -1.007", "H -0.539 -0.685 -1.992", "H -0.917 0.652 -0.883", "H 3.277 -0.506 -0.229", "H -1.796 0.207 -2.394", "H 4.204 2.411 0.815", "H -3.699 -0.696 -2.944", "H -3.922 0.695 -2.334", "H 1.269 -0.383 2.155", "H 0.088 -1.822 1.249", "H 4.977 3.180 -0.993", "H 4.221 4.259 -0.196"], "intermediate 2": ["O -0.493 -0.950 0.382", "Ge -0.259 0.487 1.421", "O 0.861 1.608 0.398", "Si 0.727 0.199 3.584", "Si 1.939 -2.783 1.330", "O 0.558 -0.687 -2.177", "O -4.289 -0.019 -2.626", "P -2.941 0.009 -2.027", "O -1.840 -0.134 -3.142", "O -2.611 1.371 -1.284", "O -2.748 -1.137 -0.966", "O 2.753 0.294 -0.676", "O -1.854 1.284 1.210", "O -0.191 2.710 -1.623", "H 0.173 -1.687 0.704", "H 1.688 1.106 0.015", "H 0.049 -0.959 4.202", "H 2.164 -0.036 3.338", "H 0.489 1.453 4.335", "H 2.270 -4.086 0.622", "H 3.200 -2.013 0.929", "H 2.380 -3.168 2.732", "H 0.227 -0.830 -1.258", "H 0.772 -1.573 -2.509", "H -1.892 -1.123 -0.433", "H -0.896 -0.297 -2.823", "H -2.414 1.332 -0.294", "H 2.188 -0.085 -1.386", "H 0.410 2.092 -0.410", "H -1.975 2.094 1.734", "H -1.095 2.329 -1.674", "H -0.315 3.667 -1.525", "H 2.966 -0.468 -0.102"], "saddle 4": ["O 0.995 1.254 0.028", "Ge 2.183 -0.170 0.143", "O 1.101 -1.341 1.016", "Si 2.991 -0.807 -2.025", "Si -3.296 1.126 -0.047", "O -0.288 1.777 2.234", "O -2.818 -2.022 -1.828", "P -1.298 -2.299 -1.463", "O -0.387 -1.318 -2.289", "O -1.228 -1.867 0.044", "O -0.944 -3.698 -1.775", "O 2.072 1.012 3.597", "O -0.704 1.206 -1.720", "O 3.404 0.371 1.309", "H 0.250 1.270 -0.794", "H 1.555 -2.168 1.252", "H 4.448 -0.549 -2.016", "H 2.292 0.040 -3.013", "H 2.689 -2.243 -2.184", "H -3.029 0.936 1.437", "H -4.455 2.097 0.019", "H -4.086 -0.158 -0.292", "H -0.531 -0.329 -2.138", "H -0.485 2.719 2.365", "H 0.507 1.489 0.887", "H 1.943 0.244 4.174", "H -0.306 -1.672 0.419", "H 1.181 1.215 3.240", "H -0.667 1.915 -2.384", "H -1.691 1.282 -1.169", "H -1.158 1.343 2.166", "H -3.226 -1.249 -1.378", "H 2.983 0.594 2.185"], "intermediate 3": ["O 2.640 -1.763 -0.199", "Ge 1.325 0.027 0.582", "O 0.153 1.633 1.026", "Si 0.650 -1.444 2.354", "Si 3.335 1.250 0.152", "O -2.366 0.973 1.521", "O -1.688 -1.128 0.008", "P -1.011 -0.691 -1.376", "O 0.476 -0.268 -1.006", "O -1.713 0.525 -1.941", "O -0.956 -1.917 -2.241", "O -3.648 1.896 -0.634", "O 1.090 -3.516 -1.491", "O -0.342 2.782 -1.256", "H 3.227 -2.235 0.411", "H -0.007 2.187 0.188", "H -0.500 -0.871 3.090", "H 0.315 -2.757 1.763", "H 1.821 -1.573 3.256", "H 3.593 1.182 -1.305", "H 3.171 2.657 0.586", "H 4.430 0.600 0.909", "H -1.986 -0.385 0.601", "H -4.518 1.498 -0.790", "H 0.328 -2.964 -1.817", "H 2.094 -2.459 -0.671", "H -3.013 1.360 -1.176", "H -0.771 1.407 1.341", "H -2.969 1.414 0.862", "H 1.509 -3.872 -2.289", "H -2.839 0.909 2.364", "H -0.960 3.528 -1.221", "H -0.871 2.015 -1.599"]}, "run_times": ["search by a learned potential (OrbMol-v2) plus a model of solvation (33 atoms): 697 s on 32 vCPUs (Intel Xeon).", "convergence of saddles, with the descents to their ends, by B3LYP-D4 in C-PCM water, in PySCF, 19 runs (33 atoms): 120 to 3,913 s each on 16 vCPUs (AMD EPYC, Intel Xeon).", "relaxation of the lowest candidates by B3LYP-D4 in C-PCM water, in PySCF, 6 runs (33 atoms): 108 to 994 s each on 16 vCPUs (AMD EPYC, Intel Xeon).", "vibrations by B3LYP-D4 in C-PCM water, in PySCF, 9 runs (33 atoms): 1,024 to 1,597 s each on 32 vCPUs (AMD EPYC, Intel Xeon).", "def2-TZVPD single points in PySCF, in four functionals in SMD water, and in ωB97M-V also in C-PCM and a vacuum, 10 runs (33 atoms): 1,015 to 1,336 s each on 8 vCPUs (AMD EPYC).", "search by a learned potential (OrbMol-v2) plus a model of solvation, 3 runs (11 to 20 atoms): 35 to 636 s each on 16 vCPUs (AMD EPYC, Intel Xeon).", "relaxation of the lowest candidates by B3LYP-D4 in C-PCM water, in PySCF, 4 runs (3 to 13 atoms): 15 to 128 s each on 4 vCPUs (AMD EPYC).", "vibrations by B3LYP-D4 in C-PCM water, in PySCF, 2 runs (13 to 20 atoms): 110 to 343 s each on 16 vCPUs (AMD EPYC, Intel Xeon).", "relaxation of the lowest candidates by B3LYP-D4 in C-PCM water, in PySCF (20 atoms): 182 s on 8 vCPUs (AMD EPYC).", "search by a learned potential (OrbMol-v2) plus a model of solvation, 2 runs (3 to 5 atoms): 10 to 16 s each on 4 vCPUs (AMD EPYC).", "vibrations by B3LYP-D4 in C-PCM water, in PySCF, 3 runs (3 to 11 atoms): 7 to 236 s each on 4 vCPUs (AMD EPYC).", "def2-TZVPD single points in PySCF, in four functionals in SMD water, and in ωB97M-V also in C-PCM and a vacuum, 5 runs (3 to 20 atoms): 18 to 464 s each on 4 vCPUs (AMD EPYC, Intel Xeon)."]}